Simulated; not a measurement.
{"reaction": "[ZnF₃(H₂O)₂]⁻ + F⁻ ⇌ [ZnF₄]²⁻ + 2 H₂O", "what": "Binding of F⁻, to give Zn(II) with 4 × fluoride, at a net charge of −2", "ligand": {"name": "fluoride", "as_a_neutral_molecule": "HF", "SMILES_without_its_movable_protons,_and_with_its_donors_numbered": "[F-:1]"}, "about": "An equilibrium in water at 25 °C and infinite dilution, of the sort that decides what wet etches, cleans and polishes dissolve and keep in solution. A complex here has one central atom, and is given in its lowest form found, with whatever number of bound waters that has. Ions and ligands are crossed to fill series, so many of these species would really precipitate, polymerise or react further, or form too slowly to be seen, and none of that is considered.", "series": ["Binding of F⁻, to give M(II) with 4 × fluoride, at a net charge of −2", "Binding of L, with a charge of −1, to give Zn(II) with 4 × L, at a net charge of −2", "Binding of F⁻, to give Zn(II) with n × fluoride, at a net charge of +2 − n"], "method": {"solvent": "There are two models of the water, both inside a continuum. The fuller one gives each solute 12 explicit outer waters, beyond any that are bound to its centre. The other has no outer waters. The continuum has no hydrogen bonds, and hydrates small or highly charged ions too weakly, so without outer waters a reaction that neutralises charge is often too favourable by many powers of ten.", "structures": "The learned potential OrbMol-v2, with a cheap continuum and corrections from DFT, searched the number of bound waters, the donors, the protons' places, the shape and the conformation. The lowest forms were then relaxed in B3LYP-D4 by PySCF, in C-PCM water with SMD's radii, with def2-SVP on H to F, def2-TZVP on heavier atoms (less the main groups' f functions), and diffuse functions on N, chalcogens and halogens. They were ranked by their free energy in ωB97M-V, the main method, less 8 kJ/mol for each bound water, which is our estimate of its gain from outer waters. The lowest was given outer waters, as were any close second and any likely form with one or two more bound waters, which may last only among outer ones. The lowest of those was then taken, by that method and the potential's vibrations, or by DFT's own where those were in doubt. It's used in every method. The model with no outer waters uses the form from which that cluster was begun, which needn't be its own lowest. Except under its clusters, a species is described below as it is with no outer waters.", "outer_waters": "The learned potential searched about 250 arrangements of the outer waters on that form, and B3LYP-D4 relaxed the whole of the likeliest cluster in which the solute keeps its protons and ligands. Its vibrations are from one-sided differences of DFT's forces, less the potential's estimate of their anharmonic error. A solute X has the chemical potential of X(H₂O)₁₂, less that of (H₂O)₁₂ at a twelfth of the liquid's concentration. One minimum so stands for the liquid's many arrangements. Bound waters may come off as it relaxes, which leaves more than 12 outer ones, and those further ones are subtracted at water's own chemical potential. The solute's conformation isn't searched again among the waters, so it may keep an inner hydrogen bond that they would really open. A free ligand, or an ion with only water's ligands, usually has the mean of two or three independent searches. Any CCSD(T) value with outer waters is ωB97M-V's, plus what CCSD(T) changes in the reaction without them, in which each proton is for this counted as H₃O⁺ less H₂O. There is none if a species has another form among the waters.", "free_energies": "All methods share the terms for nuclear motion: a rigid rotor with B3LYP-D4's unscaled harmonic vibrations, from differences of its forces, with Grimme's free-rotor entropy for modes under about 100 cm⁻¹. Small imaginary wavenumbers, which waters' nearly free turns often give, count as real. The terms include the spin's multiplicity and the symmetry number, which for a complex and its clusters is that of its donors on the nearest ideal polyhedron, halved if it's chiral and its ligand isn't. A linear complex has the whole molecule's, if that is larger. Other forms, conformers and orbital degeneracy aren't counted. Solutes are at 1 mol/L, and water is the pure liquid.", "energies": "Final energies are single points by PySCF, in the def2-TZVPD basis with density fitting, in SMD's continuum of water at 25 °C, with SMD18's radii for Br and I and at least 2 Å for each metal. Elements past Kr have def2's scalar-relativistic core potentials, and there is no other relativity, no spin–orbit coupling and no counterpoise correction. The second continuum is C-PCM, with 1.2 times the van der Waals radii (1.32 Å for H, and at least 2.4 Å for metals) and no surface tensions. The values in a vacuum are on the same structures. There most ions with two or more negative charges don't bind their last electrons, which only the basis holds in. CCSD(T) is a composite estimate of its basis limit in a vacuum, with ωB97M-V's solvation energy added: Hartree–Fock in quadruple zeta, MP2's correlation extrapolated from triple and quadruple zeta (both by PySCF), and Psi4's DLPNO-CCSD(T) less its local MP2 in triple zeta, with its normal cut-offs, but for a tight one on pairs and looser ones on triples. The bases are jun-cc-pV(n+d)Z for H, B to F and Al to Cl, cc-pwCVnZ for the d block, and aug-cc-pwCVnZ less its highest diffuse shell for the heavier p block, with core potentials from Cu on. The d block's outer cores and the heavier p block's d shells are correlated, and other cores are frozen. On 14 small reactions of ours, the local approximation was 0.014 eV (0.6% of their mean size) from canonical CCSD(T) on average, and at most 0.04 eV (3%), and bound every complex a little too weakly.", "water": "With outer waters, a water molecule's chemical potential is the step from (H₂O)₁₂ to (H₂O)₁₃, by the means of about 16 searches of each. Without them, it's that of one molecule in the continuum, at 55.34 mol/L.", "properties": "Charges, spins and Wiberg's bond orders are of ωB97M-V's orbitals in SMD, in intrinsic atomic orbitals that are built on the free atoms' Hartree–Fock orbitals. The frontier levels are that calculation's too, where the lowest empty one is often a diffuse state, and the dipole is about the centre of mass.", "tests": "Of 464 species that were searched again with twice the starts, 13 came out over 14 kJ/mol lower with outer waters, which is 2.5 powers of ten in a constant, and 13 as much higher. The largest fall was 25 kJ/mol. Of 925 searches of outer waters on ions that had several, 1 ended over 25 kJ/mol above their middle one, or the lower of two. Such a stray is left out, but wouldn't be noticed in a complex with a ligand, which nearly always has only one. In 189 reactions with no outer waters, ωB97M-V/def2-QZVPPD was 2.9 kJ/mol from the main method on average (4.2% of their free energies' mean size). In 189 reactions with no outer waters, ωB97M-V by Psi4 was 0.9 kJ/mol from the main method on average (1.3% of their free energies' mean size).", "runs": "The runs below include those on rival forms, whose warnings needn't apply to the forms that are used."}, "results": [{"model": "with 12 outer waters", "equation": "[ZnF₃(H₂O)₂]⁻ + F⁻ ⇌ [ZnF₄]²⁻ + 2 H₂O", "known_error": "Against 553 binding constants that were measured, or follow from measured constants, ωB97M-V's values with 12 outer waters were 2.5 powers of ten off on average (50% of their mean size), with a mean error of +1.8. The other methods' average misses were: PBE0-D3(BJ) 3.3, r²SCAN-D4 2.9, CCSD(T) 2.5 (on 131). Between like-charged cases that differ only in the ion or the ligand, the 2741 changes were off by 67% of their measured mean size, and 92% of the 1754 of a power of ten or more had the right sign. Within one oxidation state, the 2708 changes were off by 67% of their measured mean size, and 92% of the 1736 of a power of ten or more had the right sign. The check of ωB97M-V, whose marks were 2 powers of ten, 50% and 85%, was missed. For the 270 with a ligand that we class, like this one, as binding by one donor, the mean error was +0.3, with a standard deviation of 1.9. For the 12 with this case's charges, the mean error was −0.8, with a standard deviation of 2.0. For the 45 with this ion, the mean error was +2.7, with a standard deviation of 2.1. For the 44 with this ligand, the mean error was +0.1, with a standard deviation of 1.5.", "scatter": "Independent searches of one solute's outer waters scatter by about 6 kJ/mol, which here is a standard deviation of about 1.5 in the value.", "log₁₀ K of binding": {"ωB97M-V": -3.7, "PBE0-D3(BJ)": -2.2, "r²SCAN-D4": -4.4, "CCSD(T)": -2.1}, "agreement": "The 4 methods agree in sign, and span 2.3, or 62% of ωB97M-V's value. They share the structures and the model of the water, whose errors aren't in that spread."}, {"model": "with no outer waters", "equation": "[ZnF₃(H₂O)₂]⁻ + F⁻ ⇌ [ZnF₄]²⁻ + 2 H₂O", "known_error": "Against 553 binding constants that were measured, or follow from measured constants, ωB97M-V's values with no outer waters were 9.3 powers of ten off on average (185% of their mean size), with a mean error of +9.3. The other methods' average misses were: PBE0-D3(BJ) 10.0, r²SCAN-D4 10.1, LC-ωPBE-D3(BJ) 10.4, CCSD(T) 9.1 (on 188). Between like-charged cases that differ only in the ion or the ligand, the 2741 changes were off by 121% of their measured mean size, and 93% of the 1754 of a power of ten or more had the right sign. Within one oxidation state, the 2708 changes were off by 120% of their measured mean size, and 93% of the 1736 of a power of ten or more had the right sign. The check of ωB97M-V, whose marks were 2 powers of ten, 50% and 85%, was missed. For the 270 with a ligand that we class, like this one, as binding by one donor, the mean error was +6.9, with a standard deviation of 5.1. For the 12 with this case's charges, the mean error was +3.5, with a standard deviation of 5.4. For the 45 with this ion, the mean error was +8.0, with a standard deviation of 5.3. For the 44 with this ligand, the mean error was +14.4, with a standard deviation of 3.7.", "log₁₀ K of binding": {"ωB97M-V": 11.3, "PBE0-D3(BJ)": 11.9, "r²SCAN-D4": 11.6, "LC-ωPBE-D3(BJ)": 12.0, "CCSD(T)": 13.0}, "agreement": "The 5 methods agree in sign, and span 1.7, or 15% of ωB97M-V's value. They share the structures and the model of the water, whose errors aren't in that spread.", "in_another_continuum": {"ωB97M-V in C-PCM": 10.8}}], "free_energy's_parts_kJ_per_mol": {"ωB97M-V energy in a vacuum": 199.2, "ωB97M-V SMD solvation": -238.9, "B3LYP-D4 nuclear motion, with spin and symmetry": -24.9, "total with no outer waters": -64.6, "ωB97M-V change to the model with outer waters": 85.9, "total with 12 outer waters": 21.4}, "species": [{"species": "[ZnF₃(H₂O)₂]⁻", "spin": "singlet", "coordination_number": 5, "shape": "trigonal bipyramidal", "opposite_each_other": ["H₂O and H₂O"], "bonds_to_the_centre": [{"donor": "F", "B3LYP-D4_lengths_Å": [1.927, 1.928, 1.933], "ωB97M-V_bond_orders": [0.16, 0.16, 0.16]}, {"donor": "H₂O", "B3LYP-D4_lengths_Å": [2.267, 2.268], "ωB97M-V_bond_orders": [0.08, 0.08]}], "ωB97M-V_charges_e": {"Zn": 1.59, "F, on average": -0.89, "H₂O, on average": 0.04}, "most_positive_proton": {"on": "O", "ωB97M-V_charge_e": 0.423, "B3LYP-D4_bond_length_Å": 0.971}, "ωB97M-V_levels_eV": {"highest filled": -11.111, "lowest empty": 0.803}, "ωB97M-V_dipole_D": 3.31, "ωB97M-V_SMD_solvation_energy_kJ_per_mol": -347.0, "CCSD_T1_diagnostic": 0.013, "B3LYP-D4_zero_point_energy_kJ_per_mol": 135.9, "symmetry_number": 6, "searched": {"relaxations by the learned potential": 352, "constitutions ranked by DFT": 13, "forms that DFT began to relax": 11}, "other_forms": [{"form": "[ZnF₃(H₂O)]⁻", "spin": "singlet", "shape": "tetrahedral", "donors": {"F": 3, "H₂O": 1}, "free_energy_above_it_with_no_outer_waters_kJ_per_mol": {"ωB97M-V": -10.2, "PBE0-D3(BJ)": -14.2, "r²SCAN-D4": -7.2, "LC-ωPBE-D3(BJ)": -16.3}}], "forms_compared_with_outer_waters": {"about": "Each is from its own search, and as DFT left it. Their free energies are by ωB97M-V and the learned potential's vibrations, and are unsure by about 10 kJ/mol. ", "forms": [{"form": "[ZnF₃(H₂O)₂]⁻", "spin": "singlet", "shape": "trigonal bipyramidal", "donors": {"F": 3, "H₂O": 2}, "free_energy_kJ_per_mol": 0}, {"form": "[ZnF₃(H₂O)₃]⁻", "spin": "singlet", "shape": "octahedral", "donors": {"F": 3, "H₂O": 3}, "free_energy_kJ_per_mol": 4}, {"form": "[ZnF₃(H₂O)]⁻", "spin": "singlet", "shape": "tetrahedral", "donors": {"F": 3, "H₂O": 1}, "free_energy_kJ_per_mol": 21}]}, "its_clusters_with_outer_waters": [{"hydrogen_bonds_given_to_the_outer_waters": 4, "hydrogen_bonds_taken_from_them": 8, "ωB97M-V_charge_on_them_e": -0.26, "B3LYP-D4_bonds_to_the_centre_Å": {"F": [1.969, 1.972, 2.009], "H₂O": [2.128, 2.133]}, "ωB97M-V_chemical_potential_less_that_with_no_outer_waters_kJ_per_mol": -65.0}]}, {"species": "F⁻", "spin": "singlet", "ωB97M-V_most_negative_donor's_charge_e": -1.0, "ωB97M-V_levels_eV": {"highest filled": -10.196, "lowest empty": 3.901}, "ωB97M-V_dipole_D": 0.0, "ωB97M-V_SMD_solvation_energy_kJ_per_mol": -358.7, "CCSD_T1_diagnostic": 0.0207, "B3LYP-D4_zero_point_energy_kJ_per_mol": 0.0, "symmetry_number": 1, "its_clusters_with_outer_waters": [{"hydrogen_bonds_given_to_the_outer_waters": 0, "hydrogen_bonds_taken_from_them": 5, "ωB97M-V_charge_on_them_e": -0.36, "ωB97M-V_chemical_potential_less_that_with_no_outer_waters_kJ_per_mol": -73.5}, {"hydrogen_bonds_given_to_the_outer_waters": 0, "hydrogen_bonds_taken_from_them": 4, "ωB97M-V_charge_on_them_e": -0.35, "ωB97M-V_chemical_potential_less_that_with_no_outer_waters_kJ_per_mol": -68.4}, {"hydrogen_bonds_given_to_the_outer_waters": 0, "hydrogen_bonds_taken_from_them": 4, "ωB97M-V_charge_on_them_e": -0.33, "ωB97M-V_chemical_potential_less_that_with_no_outer_waters_kJ_per_mol": -70.5}]}, {"species": "[ZnF₄]²⁻", "spin": "singlet", "coordination_number": 4, "shape": "tetrahedral", "bonds_to_the_centre": [{"donor": "F", "B3LYP-D4_lengths_Å": [1.938, 1.938, 1.938, 1.938], "ωB97M-V_bond_orders": [0.16, 0.16, 0.16, 0.16]}], "ωB97M-V_charges_e": {"Zn": 1.6, "F, on average": -0.9}, "ωB97M-V_levels_eV": {"highest filled": -10.959, "lowest empty": 0.98}, "ωB97M-V_dipole_D": 0.01, "ωB97M-V_SMD_solvation_energy_kJ_per_mol": -882.9, "CCSD_T1_diagnostic": 0.0144, "B3LYP-D4_zero_point_energy_kJ_per_mol": 13.7, "B3LYP-D4_symmetric_stretch_of_the_bonds_to_the_centre_cm⁻¹": 439, "symmetry_number": 12, "searched": {"relaxations by the learned potential": 352, "constitutions ranked by DFT": 7, "forms that DFT began to relax": 7}, "B3LYP-D4_harmonic_wavenumbers_cm⁻¹": "97 102 126 128 131 420 421 421 439", "B3LYP-D4_atoms_Å": "Zn 0.000 0.000 0.000; F 0.739 1.760 0.331; F 0.159 -0.428 -1.883; F -1.869 -0.021 0.512; F 0.973 -1.311 1.043", "forms_compared_with_outer_waters": {"about": "Each is from its own search, and as DFT left it. Their free energies are by ωB97M-V and the learned potential's vibrations, and are unsure by about 10 kJ/mol. ", "forms": [{"form": "[ZnF₄]²⁻", "spin": "singlet", "shape": "tetrahedral", "donors": {"F": 4}, "free_energy_kJ_per_mol": 0}, {"form": "[ZnF₄(H₂O)₂]²⁻", "spin": "singlet", "shape": "octahedral", "donors": {"F": 4, "H₂O": 2}, "free_energy_kJ_per_mol": 3}]}, "its_clusters_with_outer_waters": [{"hydrogen_bonds_given_to_the_outer_waters": 0, "hydrogen_bonds_taken_from_them": 9, "ωB97M-V_charge_on_them_e": -0.58, "B3LYP-D4_bonds_to_the_centre_Å": {"F": [1.93, 1.933, 1.934, 1.946]}, "ωB97M-V_chemical_potential_less_that_with_no_outer_waters_kJ_per_mol": -67.9}], "the_first_cluster's_B3LYP-D4_atoms_Å": "Zn 0.000 0.000 0.000; F 0.711 1.797 -0.229; F 0.739 -1.194 -1.324; F -1.917 0.144 -0.204; F 0.570 -0.572 1.756; O 3.232 -0.161 1.763; H 2.260 -0.305 1.841; H 3.323 0.791 1.568; O -1.044 -2.612 2.513; H -0.421 -1.889 2.279; H -1.841 -2.416 1.973; O 3.411 -1.108 -0.877; H 3.409 -0.850 0.075; H 2.455 -1.183 -1.099; O 1.799 2.348 -2.645; H 2.724 2.076 -2.431; H 1.323 2.131 -1.812; O -0.859 3.976 -0.317; H -1.654 3.562 -0.721; H -0.274 3.200 -0.168; O 4.220 1.458 -1.615; H 3.980 0.513 -1.464; H 3.965 1.885 -0.764; O 1.221 4.999 -1.881; H 1.508 4.146 -2.279; H 0.404 4.751 -1.388; O 3.050 5.243 0.152; H 2.410 5.207 -0.606; H 3.877 5.571 -0.233; O -3.229 -1.902 0.868; H -3.963 -1.546 1.391; H -2.801 -1.110 0.458; O -2.890 2.350 -1.360; H -3.790 2.484 -1.028; H -2.576 1.520 -0.925; O 0.761 -0.032 -3.773; H 0.719 -0.514 -2.918; H 1.127 0.841 -3.515; O 3.111 2.534 0.729; H 2.208 2.294 0.423; H 3.162 3.511 0.602"}], "run_times": ["a search by a learned potential (OrbMol-v2, with a cheap continuum), with single points by B3LYP-D4 in C-PCM water in PySCF, 3 runs (3 to 10 atoms): 18 to 93 s each on 8 vCPUs (AMD EPYC).", "relaxation of the likeliest forms by B3LYP-D4 in C-PCM water, in PySCF, 3 runs (3 to 10 atoms): 17 to 286 s each on 4 vCPUs (AMD EPYC).", "a search by a learned potential (OrbMol-v2, with a cheap continuum), with single points and forces by B3LYP-D4 in C-PCM water in PySCF, 2 runs (11 to 13 atoms): 88 to 142 s each on 8 vCPUs (AMD EPYC).", "relaxation of the likeliest forms by B3LYP-D4 in C-PCM water, in PySCF, 2 runs (11 to 13 atoms): 127 to 198 s each on 8 vCPUs (AMD EPYC, Intel Xeon).", "vibrations by B3LYP-D4 in C-PCM water, in PySCF, 4 runs (3 to 10 atoms): 5 to 155 s each on 4 vCPUs (AMD EPYC).", "def2-TZVPD single points in PySCF, in four functionals in SMD water, and in ωB97M-V also in C-PCM and a vacuum, 6 runs (1 to 10 atoms): 8 to 119 s each on 4 vCPUs (AMD EPYC).", "a search for forms with more bound waters by a learned potential (OrbMol-v2, with a cheap continuum), with single points by B3LYP-D4 in C-PCM water in PySCF, 2 runs (11 to 13 atoms): 31 to 38 s each on 8 vCPUs (AMD EPYC).", "a search of outer waters by a learned potential (OrbMol-v2, with a cheap continuum), 8 runs (37 to 49 atoms): 409 to 896 s each on 32 vCPUs (AMD EPYC, Intel Xeon).", "relaxation with outer waters by B3LYP-D4 in C-PCM water, in PySCF, 8 runs (37 to 49 atoms): 219 to 1,106 s each on 16 vCPUs (AMD EPYC, Intel Xeon).", "def2-TZVPD single points in PySCF, in three functionals in SMD water, 5 runs (41 to 49 atoms): 509 to 1,154 s each on 16 vCPUs (AMD EPYC, Intel Xeon).", "vibrations with outer waters by B3LYP-D4 in C-PCM water, in PySCF, 6 runs (37 to 46 atoms): 590 to 1,775 s each on 32 vCPUs (AMD EPYC, Intel Xeon).", "single point by B3LYP-D4 in C-PCM water, in PySCF (1 atoms): 10 s on 4 vCPUs (AMD EPYC).", "def2-TZVPD single points in PySCF, in three functionals in SMD water, 3 runs (37 atoms): 510 to 528 s each on 8 vCPUs (AMD EPYC)."]}